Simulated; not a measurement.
{"formula": "Y2SiO5", "space_group": "C2/c", "property": "point defect", "of": {"defect": "Zr on Y's site", "site": ["Y", "8f", 0.1416, 0.1234, 0.8352]}, "method": {"name": "HSE06 supercell at one k-point, with the atoms relaxed from where r²SCAN left them after a search in PBEsol, and corrected for its size, with r²SCAN's changes of energy in a larger supercell of 192 atoms", "program": "VASP 6.6.1, with our DFT code for the band gap and the permittivities, and pydefect 0.10.1 for the correction", "known_error": "Twenty donors' levels were 0.13 eV from measured ones on average, but the eight deeper than 0.1 eV were 0.3 off and the worst 1.2; those tests had no larger supercell and no relaxation in the hybrid."}, "notes": ["Where Zr has a partly filled d or f shell, its levels are less sure, since its starting structures and spins are r²SCAN's, and a hybrid too can misplace such a shell.", "Each charge's spin was chosen in PBEsol, at a k-point that splits degenerate levels, so a higher one may be the true one. Only the nearest neighbours are listed, so longer bonds may be left out. An element's sites are numbered in the order in which the structure lists them.", "The remaining notes are on the crystal's structure and ground state.", "The gap in r²SCAN is typically 20 to 30% too narrow, by our tests."], "caution": "Some of these results are doubtful; see the notes after them.", "structure": {"cell": {"a": 14.431, "b": 6.739, "c": 10.426, "beta": 122.2}, "sites": [["Y", "8f", 0.0367, 0.2446, 0.4653], ["Y", "8f", 0.1416, 0.1234, 0.8352], ["Si", "8f", 0.1814, 0.4094, 0.3075], ["O", "8f", 0.0178, 0.0954, 0.8974], ["O", "8f", 0.0898, 0.4978, 0.1415], ["O", "8f", 0.1191, 0.2133, 0.3206], ["O", "8f", 0.2036, 0.1466, 0.6751], ["O", "8f", 0.2005, 0.4319, 0.9371]], "relaxed_in": "r²SCAN", "starting_structure": "a measured one from the Crystallography Open Database"}, "values": {"host_band_gap_eV": 6.5, "stable_charges": [1, 0, -1], "transition_levels": [{"charges": "+1/0", "above_valence_band_eV": 5.43, "below_conduction_band_eV": 1.07}, {"charges": "0/-1", "above_valence_band_eV": 6.15, "below_conduction_band_eV": 0.35}], "capture_of_a_carrier": {"charge_before": 0, "captures": "hole", "zero_phonon_line_eV": 5.43, "relaxation_energy_eV": 1.23, "mean_phonon_energy_meV": 72, "huang_rhys_factor": 17.1, "classical_barrier_to_nonradiative_capture_eV": 3.57, "emission_peak_if_radiative_eV": 4.2, "emission_width_at_300_K_eV": 0.75}}, "ground_state": {"method": "r²SCAN", "program": "our DFT code", "energy_above_hull_meV_per_atom": 0, "magnetic_order": "none"}, "notes_on_the_results": {"notes": ["Charges from +1 to −1 were calculated, in a supercell of 96 atoms whose images lie 10.4 Å apart. There, at one mean-value k-point, away from Γ, VASP relaxed 55 defect structures with PBEsol, and then, with r²SCAN, the best at each charge that the defect held. A relaxation stops, often at its first step in the second functional, once it is predicted to gain under 4 meV more in the first or 8 meV in the second, and that gain is counted. One that runs out of steps may have up to 50 meV left. The size correction (after Kumagai and Oba) uses a static permittivity of 10.0 to 12.0 by axis. Each of two sites of Y had its own search through the charges. The numbers here are for the site Y2, on which the defect costs least in r²SCAN, to within 0.05 eV, at a charge of 0.", "VASP then relaxed the perfect cell and three of the defect's structures in HSE06, on the same lattice. The perfect cell's atoms moved by up to 0.06 Å, which gained 0.08 eV, and the defect's structures were given the same moves beforehand. The valence-band top is the perfect cell's highest level, moved by r²SCAN's step from its k-point to the true top. The gap of 6.50 eV is HSE06's by our DFT code on r²SCAN's structure, less the 0.01 eV by which relaxing narrowed it at the cell's k-point.", "With r²SCAN, VASP also relaxed the states that are stable or nearly so in a larger supercell, of 192 atoms whose images lie 13.5 Å apart, and corrected them likewise. That changed their energies by −0.01 eV at +1, 0.00 eV at 0 and +0.02 eV at −1. HSE06 wasn't run in that cell, and its energies at those charges are given the same changes.", "As the Fermi level rises through the gap, the defect's charge goes from +1 to 0, then −1. (+1/0) lies 5.43 eV above the valence-band top and 1.07 eV below the conduction-band bottom. (0/−1) lies 6.15 eV above the valence-band top and 0.35 eV below the conduction-band bottom.", "Counting from the valence-band top, the study from r²SCAN's energies, in HSE06's gap of 6.51 eV on r²SCAN's structure, has (+1/0) at 5.41 eV; (0/−1) at 6.09 eV.", "At a charge of +1, it has 6 O at 2.02 to 2.17 Å, where Y had 6 O at 2.21 to 2.29 Å. At a charge of 0, with one unpaired electron and 88% of the atoms' spin on one Zr, it has 6 O at 2.16 to 2.26 Å, where Y had 6 O at 2.21 to 2.29 Å. At a charge of −1, with two unpaired electrons and 68% of the atoms' spin on one Zr, it has 6 O at 2.16 to 2.35 Å, where Y had 6 O at 2.21 to 2.29 Å.", "The defect's own relaxation in HSE06 gained 0.01 eV at +1, 0.03 eV at 0 and 0.03 eV at −1.", "At a charge of 0 the defect can capture a hole from the valence-band top, which frees 5.43 eV. The atoms then move, by 2.2 amu^½ Å in mass-weighted distance, and give 1.23 eV to phonons, so the emission peaks at 4.20 eV. Of that relaxation, 0.40 eV is the correction for the cell's size, mostly for the ions' polarisation beyond it. The motion and its forces are only those within the cell. By the forces that set off that motion, the phonons' mean energy is 72 meV, and so the Huang–Rhys factor is 17. That makes the band 0.70 eV wide at half its height in the cold, and 0.75 eV at 300 K. The two states' parabolas cross 3.6 eV up, which is the classical barrier to capture without light. Any error in HSE06's gap passes into these energies. Stiff modes rule the phonons' mean energy, so the Huang–Rhys factor is a lower bound. In our one test, HSE06 put the emission of C in GaN 0.6 eV too low.", "The levels on the other site are only for information, and are from r²SCAN's energies in the first supercell, counted from HSE06's valence-band top. On Y1 it costs 0.35 eV more in mid-gap, and has (+1/0) at 5.23 eV; (0/−2) at 6.12 eV; (−2/−3) at 6.34 eV.", "HSE06 often makes so wide a gap too narrow, by a few tenths of an eV or, in the widest, by over 2 eV, so levels may lie further from one edge or both than is given, and one just inside the true gap may be missed."]}, "run_times": {"this_property": ["Our DFT code, r²SCAN single point (32 atoms, 30 k-points): 17 s on 4 vCPUs (Intel Xeon 6975P-C).", "Our DFT code, HSE06 single point with band energies (32 atoms, 16 k-points, bands at 4 k-points): 2.1 min on 16 vCPUs (AMD EPYC).", "Our DFT code, r²SCAN single point with band energies (32 atoms, 60 k-points, bands at 4 k-points): 10 s on 16 vCPUs (AMD EPYC).", "Our DFT code, r²SCAN DFPT Γ-point phonons, permittivity and Born charges with their ground state (32 atoms, 30 k-points, further k-points of its own for the field's response): 86 s on 16 vCPUs (AMD EPYC).", "pydefect, finite-size charge corrections, 61 runs: 2 to 3 s each on 4 vCPUs, summing to 2.4 min.", "Its runs, timed or not, include those on the perfect crystal, and the semilocal search for the defect's structures."]}}